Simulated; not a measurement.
{"series": "infrared bands: dissociative adsorption, as the site changes (reaction: Ge₂H₆(g) → Ge₂H₅* + H*; crystal: Si; face: (001)-2×1; cover of the other sites: none; site's atoms: Si and Ge)", "what_changes": "the site", "about": "These values are gathered from the members' own records, and the series may have further members that aren't given here. A pair of members is compared in the methods that have both. The methods disagree on it if two put it in opposite orders, each by more than any stated margin, and it's otherwise too close to tell if one is within that margin. Signs are counted likewise. A percentage is null where the mean size is within the margin. Agreement between methods doesn't show that they're right.", "quantities": [{"quantity": "the harmonic wavenumber of the mean M–H stretch of MH₂, after the step, in cm⁻¹", "methods_and_checks": ["Plane-wave PAW DFT on slabs in VASP 6.6.1, with each method's force constants at its own minimum, for the atoms around the named group alone. In the quantity's name, M stands for an added group's central atom, A for one of the face's own atoms other than C, N, O or a chalcogen, and Hal for a halogen. A mean is over r²SCAN+rVV10's modes of that motion, by our code's assignment, whatever their phase or intensity, so neither it nor a highest mode need be where a member's band peaks. The other methods' modes are matched to those. Anharmonicity, which these values lack, lowers a stretch of H by about 4%, or more if it's hydrogen-bonded. Against 31 measured bands of groups on semiconductors, r²SCAN+rVV10's wavenumbers (with anharmonicity for stretches of H, and otherwise harmonic) are a median 0.6% off, or 12 cm⁻¹, with 12 too high. 30 are within 6%, and the worst is 7% off. Of 23 differences of 20 cm⁻¹ or more between like bands, 23 have the right sign, and their median error is 30%. That passed our marks, which were a median of 2.5%, nine in ten within 6%, four signs in five, and differences to 50%."], "members": [{"member": "at neighbouring atoms of two dimers in one row (bare Si and bare Ge)", "note": "Here it mixes the Ge–H stretch of GeH₂ on Ge (51%) and the Ge–H stretch of GeH₂ on two Ge (49%). Its own record lists a doubt.", "r²SCAN+rVV10": 2145.0, "rev-vdW-DF2": 2059.0, "PBEsol": 2083.0}, {"member": "at the two atoms of one dimer (bare Si and bare Ge)", "note": "Here it mixes the Ge–H stretch of GeH₂ on Ge (50%) and the Ge–H stretch of GeH₂ on two Ge (50%).", "r²SCAN+rVV10": 2113.0, "rev-vdW-DF2": 2018.0, "PBEsol": 2031.0}], "agreement": {"margin": 10.0, "all methods": {"on_each_member's_sign": {"agree": 2, "disagree": 0}, "on_each_pair's_order": {"agree": 1, "disagree": 0}}, "rev-vdW-DF2 against r²SCAN+rVV10": {"on_each_member's_sign": {"agree": 2, "disagree": 0}, "on_each_pair's_order": {"agree": 1, "disagree": 0}, "mean_difference": -90.5, "mean_absolute_difference_as_percent_of_the_mean_size": 4.3, "mean_absolute_difference_in_changes_between_members_as_percent_of_their_mean_size": 28.1}, "PBEsol against r²SCAN+rVV10": {"on_each_member's_sign": {"agree": 2, "disagree": 0}, "on_each_pair's_order": {"agree": 1, "disagree": 0}, "mean_difference": -72.0, "mean_absolute_difference_as_percent_of_the_mean_size": 3.4, "mean_absolute_difference_in_changes_between_members_as_percent_of_their_mean_size": 62.5}}}, {"quantity": "the harmonic wavenumber of the mean A–H stretch of AH, after the step, in cm⁻¹", "methods_and_checks": ["Plane-wave PAW DFT on slabs in VASP 6.6.1, with each method's force constants at its own minimum, for the atoms around the named group alone. In the quantity's name, M stands for an added group's central atom, A for one of the face's own atoms other than C, N, O or a chalcogen, and Hal for a halogen. A mean is over r²SCAN+rVV10's modes of that motion, by our code's assignment, whatever their phase or intensity, so neither it nor a highest mode need be where a member's band peaks. The other methods' modes are matched to those. Anharmonicity, which these values lack, lowers a stretch of H by about 4%, or more if it's hydrogen-bonded. Against 31 measured bands of groups on semiconductors, r²SCAN+rVV10's wavenumbers (with anharmonicity for stretches of H, and otherwise harmonic) are a median 0.6% off, or 12 cm⁻¹, with 12 too high. 30 are within 6%, and the worst is 7% off. Of 23 differences of 20 cm⁻¹ or more between like bands, 23 have the right sign, and their median error is 30%. That passed our marks, which were a median of 2.5%, nine in ten within 6%, four signs in five, and differences to 50%."], "members": [{"member": "at neighbouring atoms of two dimers in one row (bare Si and bare Ge)", "note": "Here it's the mean Si–H stretch of SiH on three Si. Its own record lists a doubt.", "r²SCAN+rVV10": 2137.0, "rev-vdW-DF2": 2055.0, "PBEsol": 2069.0}, {"member": "at the two atoms of one dimer (bare Si and bare Ge)", "note": "Here it's the mean Si–H stretch of SiH on Ge and two Si.", "r²SCAN+rVV10": 2155.0, "rev-vdW-DF2": 2076.0, "PBEsol": 2086.0}], "agreement": {"margin": 10.0, "all methods": {"on_each_member's_sign": {"agree": 2, "disagree": 0}, "on_each_pair's_order": {"agree": 1, "disagree": 0}}, "rev-vdW-DF2 against r²SCAN+rVV10": {"on_each_member's_sign": {"agree": 2, "disagree": 0}, "on_each_pair's_order": {"agree": 1, "disagree": 0}, "mean_difference": -80.5, "mean_absolute_difference_as_percent_of_the_mean_size": 3.8, "mean_absolute_difference_in_changes_between_members_as_percent_of_their_mean_size": 16.7}, "PBEsol against r²SCAN+rVV10": {"on_each_member's_sign": {"agree": 2, "disagree": 0}, "on_each_pair's_order": {"agree": 1, "disagree": 0}, "mean_difference": -68.5, "mean_absolute_difference_as_percent_of_the_mean_size": 3.2, "mean_absolute_difference_in_changes_between_members_as_percent_of_their_mean_size": 5.6}}}, {"quantity": "the harmonic wavenumber of the mean scissor of MH₂, after the step, in cm⁻¹", "methods_and_checks": ["Plane-wave PAW DFT on slabs in VASP 6.6.1, with each method's force constants at its own minimum, for the atoms around the named group alone. In the quantity's name, M stands for an added group's central atom, A for one of the face's own atoms other than C, N, O or a chalcogen, and Hal for a halogen. A mean is over r²SCAN+rVV10's modes of that motion, by our code's assignment, whatever their phase or intensity, so neither it nor a highest mode need be where a member's band peaks. The other methods' modes are matched to those. Anharmonicity, which these values lack, lowers a stretch of H by about 4%, or more if it's hydrogen-bonded. Against 31 measured bands of groups on semiconductors, r²SCAN+rVV10's wavenumbers (with anharmonicity for stretches of H, and otherwise harmonic) are a median 0.6% off, or 12 cm⁻¹, with 12 too high. 30 are within 6%, and the worst is 7% off. Of 23 differences of 20 cm⁻¹ or more between like bands, 23 have the right sign, and their median error is 30%. That passed our marks, which were a median of 2.5%, nine in ten within 6%, four signs in five, and differences to 50%."], "members": [{"member": "at neighbouring atoms of two dimers in one row (bare Si and bare Ge)", "note": "Here it mixes the scissor of GeH₂ on two Ge (50%) and the scissor of GeH₂ on Ge (50%). Its own record lists a doubt.", "r²SCAN+rVV10": 835.0, "rev-vdW-DF2": 806.0, "PBEsol": 799.0}, {"member": "at the two atoms of one dimer (bare Si and bare Ge)", "note": "Here it mixes the scissor of GeH₂ on two Ge (51%) and the scissor of GeH₂ on Ge (49%).", "r²SCAN+rVV10": 840.0, "rev-vdW-DF2": 810.0, "PBEsol": 805.0}], "agreement": {"margin": 10.0, "all methods": {"on_each_member's_sign": {"agree": 2, "disagree": 0}, "on_each_pair's_order": {"agree": 0, "disagree": 0, "too_close_to_tell": 1}}, "rev-vdW-DF2 against r²SCAN+rVV10": {"on_each_member's_sign": {"agree": 2, "disagree": 0}, "on_each_pair's_order": {"agree": 0, "disagree": 0, "too_close_to_tell": 1}, "mean_difference": -29.5, "mean_absolute_difference_as_percent_of_the_mean_size": 3.5, "mean_absolute_difference_in_changes_between_members_as_percent_of_their_mean_size": null}, "PBEsol against r²SCAN+rVV10": {"on_each_member's_sign": {"agree": 2, "disagree": 0}, "on_each_pair's_order": {"agree": 0, "disagree": 0, "too_close_to_tell": 1}, "mean_difference": -35.5, "mean_absolute_difference_as_percent_of_the_mean_size": 4.2, "mean_absolute_difference_in_changes_between_members_as_percent_of_their_mean_size": null}}}]}